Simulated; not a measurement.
{"formula": "SrZn4Ga3", "space_group": "P4/mmm", "property": "relaxed structure and formation energy", "method": {"name": "r²SCAN", "program": "dft", "known_error": "On alloys and other crystals with few anions or none in our tests, it missed measured formation enthalpies by 0.05 eV per atom and volumes by 1.5% on average. Its competing phases and elements may have used any of our builds. Put on one zero, their energies agreed within 0.13 meV per atom in nine of ten, but about one magnetic run in fifty ended in another state."}, "notes": ["A learned potential took the relaxation's first steps, and DFT finished it. No distortion of lower symmetry was looked for, except any that an order of spins or orbitals brings, so the crystal may be unstable against one.", "The hull is built from a list of measured and predicted phases of these elements, in the same method. Most of those were relaxed by a learned potential and then loosely by DFT, which in a few left the potential's cell as it was.", "The states at the Fermi level are averaged over about 0.1 eV.", "A label such as Ga1 counts that element's sites, in the structure's order.", "The formation energy is relative to fcc Sr (ferromagnetic in r²SCAN, unlike the real metal; the moments lower that metal by about 8 meV per Sr atom), hcp Zn and α-Ga.", "Our list of phases has no other structure of this formula, so none was compared."], "values": {"formation_energy_eV_per_atom": -0.256, "energy_above_hull_meV_per_atom": 68, "cohesive_energy_eV_per_atom": 2.28, "band_gap_eV": 0.0, "states_at_fermi_level_per_eV_per_atom": 0.3, "unenhanced_sommerfeld_coefficient_mJ_per_K2_per_mol_of_atoms": 0.72, "density_g_per_cm3": 6.11, "volume_Å3_per_atom": 18.96, "magnetic_order": "none", "dimensions_of_bonding": 3, "is_polar": false, "nearest_neighbours_Å": {"Ga–Ga": 2.51, "Zn–Ga": 2.57, "Sr–Ga": 3.31}, "neighbours": {"Sr": "8 Ga at 3.31 Å and 8 Zn at 3.41 Å", "Zn": "4 Ga (2 at 2.57 and 2 at 2.58 Å), 5 Zn (1 at 2.81 and 4 at 3.06 Å) and 2 Sr at 3.41 Å", "Ga1": "8 Zn at 2.58 Å [cube]", "Ga2": "1 Ga at 2.51 Å, 4 Zn at 2.57 Å and 4 Sr at 3.31 Å"}, "lowest_mixture_of_other_formulas": [{"formula": "Sr4Zn51", "space_group": "R-3", "share_of_atoms": 0.539, "formation_energy_eV_per_atom": -0.219, "structure_is_from": "the Materials Project"}, {"formula": "SrGa4", "space_group": "I4/mmm", "share_of_atoms": 0.429, "formation_energy_eV_per_atom": -0.479, "structure_is_from": "the Materials Project"}, {"formula": "Ga", "share_of_atoms": 0.032}], "energy_above_that_mixture_meV_per_atom": 68}, "structure": {"cell": {"a": 4.33, "c": 8.091}, "sites": [["Sr", "1a", 0, 0, 0], ["Zn", "4i", 0, 0.5, 0.3262], ["Ga", "1b", 0, 0, 0.5], ["Ga", "2h", 0.5, 0.5, 0.1551]], "relaxed_in": "r²SCAN", "before_relaxation": {"source": "a calculated one from the Alexandria database", "space_group": "P4/mmm", "cell": {"a": 4.389, "c": 8.193}, "sites": [["Sr", "1a", 0, 0, 0], ["Zn", "4i", 0, 0.5, 0.3234], ["Ga", "1b", 0, 0, 0.5], ["Ga", "2h", 0.5, 0.5, 0.1547]]}}, "notes_on_the_results": {"notes": ["No lower state came from starting with parallel spins."]}, "run_times": {"relaxation_and_ground_state": ["The learned potential PET-MAD, first guess at the structure, which DFT may not use (8 atoms): 13 s on 4 vCPUs (AMD EPYC).", "r²SCAN single point, 5 runs (8 atoms): from 6 s (192 k-points, light settings) to 14 s (576 k-points) on 4 vCPUs (AMD EPYC), summing to 47 s.", "r²SCAN relaxation (8 atoms, 294 k-points, 5 steps): 16 s on 4 vCPUs (AMD EPYC).", "r²SCAN relaxation (8 atoms, 576 k-points, 5 steps): 9 s on 16 vCPUs (AMD EPYC).", "r²SCAN single point with band energies (8 atoms, 294 k-points, bands at 158 k-points): 17 s on 4 vCPUs (AMD EPYC).", "Together these used 8.6 vCPU-minutes."]}}